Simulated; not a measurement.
{"property": "charge levels of a point defect", "host": "crystalline InGaZnO₄, with Ga and Zn ordered in rows", "formula": "InGaZnO4", "space_group": "P2/m", "defect": "an interstitial F", "symbol": "F_i", "method": "The defects' values and the gaps are calculated by DFT, and not measured. The main ones are the hybrid HSE06's, with PBE0's and r²SCAN's beside them where those were obtained. The program is the DFT code, a plane-wave PAW code, at 420 eV, with one mean-value k-point in each supercell. In every functional the cell is held at r²SCAN's lattice, and the host's sites and the distances between them are r²SCAN's. At each charge r²SCAN relaxed many starts in the small cell (sites, bonds made or broken, spins and random moves), and the best of those in the main cell. HSE06 then relaxed the best few at the charges that might be stable, with further starts where a carrier might settle on one atom. PBE0, whose gap is wider, relaxed HSE06's lowest states again. Charged cells have Kumagai and Oba's correction (Phys. Rev. B 89, 195205), by our own code, with the static permittivity. Band edges are the perfect crystal's in the same functional, a hybrid's from a coarse mesh plus r²SCAN's change to a fine one, and they aren't shifted to the measured gap. As a check of the size, r²SCAN's lowest structures were relaxed again in the large cell. There is no spin–orbit coupling, dispersion term or vibrational energy. Each run's spin is collinear and fixed. Open shells with no net spin were tried only on dangling bonds in a covalent crystal, or where some moments had turned over by themselves. Holes on separate anions were mostly tried only with parallel spins, so their net spin is undecided.", "known_error": "Against 60 measured levels of pairs, most of them in Si and none a deep one in an oxide, this method's HSE06 missed by 0.09 eV on average and by at most 0.42, so close levels or spins may be in the wrong order, and 14 of the 60 came out metastable or at or beyond a band's edge. Against 18 measured binding energies HSE06 missed by 0.21 eV on average and by at most 0.74, nearly always binding too strongly. Other functionals' values weren't checked against measurements. Levels in wide-gap oxides and nitrides are probably less sure, since they move with the share of exact exchange. The large cell moved about 95% of r²SCAN's levels and bindings by 0.09 eV or less, though it tends to move a layered host's further. Searching 61 defects again, with three times the random moves, found a lower state in HSE06 for 5 of them, by 0.2 to 0.5 eV, and at 7 of 183 stable charges.", "definitions": "Each charge has the lowest sites, shape and spin that were found for it, so a level may join states on unlike sites. Levels are thermodynamic. Stable charges, structures and unlabelled values are HSE06's. A level at or just beyond an edge is of a localised state, and may lie inside the real gap, above all where HSE06's is too narrow. Another functional's values are for the same charges, from its own valence band, and may lie outside its own gap. They're left out where no such state was obtained in it, or its lowest isn't counted. A state isn't counted if a carrier has over 30% of its weight spread on the far half of the atoms, so shallow, hydrogen-like levels are missing, and such a donor or acceptor shows as charged across the gap. Nor is one in which the host breaks down at an extreme charge, by joining its anions with more holes than the parts bring or by further atoms leaving their sites, though most that have a milder charge's shape do count, as do most pairs with v_O at +2. Such states weren't searched in full. A state's energy is its cell's less the perfect cell's, with its electrons exchanged at the valence band's top and no reservoir for its atoms. Its nearest atoms are in Å from its middle. An atom's moment is the spin in its share of the cell, which can be a neighbour's dangling bond's. A small v is a vacancy.", "notes_with_values_in_HSE06_unless_they_name_another_method": ["Some of these results are doubtful; see the notes after them."], "band_gap_eV": {"HSE06": 2.98, "PBE0": 3.68, "r2SCAN": 1.78}, "stable_charges_in_HSE06": [2, 1, 0, -1], "charge_transition_levels": [{"transition": "(+2/+1)", "above_valence_band_eV": {"HSE06": 0.04, "PBE0": 0.41, "r2SCAN": -0.39}, "below_conduction_band_in_HSE06_eV": 2.95}, {"transition": "(+1/0)", "above_valence_band_eV": {"HSE06": 0.42, "PBE0": 0.8, "r2SCAN": -0.15}, "below_conduction_band_in_HSE06_eV": 2.56}, {"transition": "(0/-1)", "above_valence_band_eV": {"HSE06": 0.9, "PBE0": 1.29, "r2SCAN": 0.2, "r2SCAN_in_the_large_cell": 0.2}, "below_conduction_band_in_HSE06_eV": 2.08}], "states": [{"method": "HSE06", "charge": 2, "stable_for_fermi_levels_eV": [0.0, 0.04], "net_spin_μB": 3, "structure": "One F lies between the sites, with 1 Ga at 1.92 Å, 2 Zn at 1.99 to 2.00 Å and 3 O at 2.33 to 2.43 Å. Its largest moments, in μB, are 0.62 on O, 0.62 on O, 0.55 on O, 0.38 on O, 0.32 on O and 0.31 on O.", "energy_eV": {"HSE06": -804.97}, "of_which_Kumagai_Oba_correction_eV": 0.601, "nearest_atoms": ["F 0.00 0.00 0.00", "Ga -1.65 -0.98 0.04", "Zn 1.78 -0.88 -0.04", "Zn 0.14 1.99 -0.05", "O -2.03 1.09 0.34", "O -0.08 -2.32 0.36", "O 2.06 1.20 0.48", "O -1.64 -0.95 -1.89", "O 1.65 -0.95 -2.02", "O 0.00 1.92 -2.03", "O -1.66 -0.95 2.06", "O 1.74 -0.89 2.17", "O 0.09 1.96 2.17", "O -0.04 -3.80 2.18", "O -3.31 1.89 2.17", "O 3.28 1.91 2.32"]}, {"method": "HSE06", "charge": 1, "stable_for_fermi_levels_eV": [0.04, 0.42], "net_spin_μB": 2, "structure": "One F lies between the sites, with 2 Zn at 1.93 to 2.02 Å, 1 Ga at 1.94 Å and 3 O at 2.30 to 2.40 Å. Its largest moments, in μB, are 0.65 on O, 0.53 on O, 0.43 on O and 0.28 on O.", "energy_eV": {"HSE06": -804.933}, "of_which_Kumagai_Oba_correction_eV": 0.168, "nearest_atoms": ["F 0.00 0.00 0.00", "Zn 1.74 -0.82 -0.01", "Ga -1.78 -0.77 0.06", "Zn -0.19 2.01 -0.01", "O -0.19 -2.25 0.41", "O -2.02 1.12 0.25", "O 1.97 1.26 0.55", "O 1.57 -0.89 -1.99", "O -1.73 -0.91 -1.88", "O -0.09 1.98 -2.01", "O -1.77 -0.86 2.11", "O 1.65 -0.83 2.23", "O -0.03 2.02 2.24", "O -0.15 -3.75 2.21", "O 3.16 1.96 2.34"], "next_state_found": {"method": "HSE06", "higher_by_eV": {"HSE06": 0.1}, "net_spin_μB": 2, "structure": "One F lies between the sites, with 1 Ga at 1.87 Å, 2 Zn at 2.03 Å and 3 O at 2.32 to 2.37 Å. Its largest moments, in μB, are 0.59 on O, 0.59 on O, 0.34 on O and 0.34 on O."}}, {"method": "HSE06", "charge": 0, "stable_for_fermi_levels_eV": [0.42, 0.9], "net_spin_μB": 1, "structure": "One F lies between the sites, with 2 Zn at 1.93 Å, 1 Ga at 2.03 Å and 3 O at 2.31 to 2.33 Å. Its largest moments, in μB, are 0.56 on O and 0.40 on O.", "energy_eV": {"HSE06": -804.512}, "of_which_Kumagai_Oba_correction_eV": 0, "nearest_atoms": ["F 0.00 0.00 0.00", "Zn 1.46 -1.27 0.07", "Zn -0.35 1.90 0.07", "Ga -1.76 -1.01 0.14", "O 1.88 1.13 0.71", "O -2.11 0.90 0.37", "O -0.29 -2.28 0.36", "O 1.48 -1.09 -1.92", "O -0.21 1.84 -1.93", "O -1.84 -1.06 -1.82", "O 1.53 -1.03 2.34", "O -0.13 1.86 2.36", "O 3.08 1.80 2.46"], "next_state_found": {"method": "HSE06", "higher_by_eV": {"HSE06": 0.02}, "net_spin_μB": 1, "structure": "One F lies between the sites, with 1 Ga at 1.85 Å, 2 Zn at 1.95 to 2.14 Å and 3 O at 2.26 to 2.40 Å. Of the host's other atoms, these have drawn apart: Ga–O from 1.89 to 2.55 Å. Its largest moments, in μB, are 0.65 on O and 0.29 on O."}}, {"method": "HSE06", "charge": -1, "stable_for_fermi_levels_eV": [0.9, 2.98], "net_spin_μB": 0, "structure": "One F lies between the sites, with 1 Ga at 1.95 Å, 2 Zn at 2.01 Å and 6 O at 2.35 to 2.44 Å.", "energy_eV": {"HSE06": -803.61}, "of_which_Kumagai_Oba_correction_eV": 0.099, "nearest_atoms": ["F 0.00 0.00 0.00", "Ga -1.58 -0.91 0.68", "Zn 0.01 1.90 0.65", "Zn 1.65 -0.94 0.65", "O -1.86 1.00 1.01", "O -0.07 -2.12 1.01", "O -1.75 -1.01 -1.28", "O 1.85 1.07 1.11", "O 1.72 -1.02 -1.38", "O -0.02 2.00 -1.39", "In 1.66 0.96 -2.29", "In 0.00 -1.91 -2.32", "In -1.65 0.95 -2.32"], "next_state_found": {"method": "HSE06", "higher_by_eV": {"HSE06": 0.13}, "net_spin_μB": 0, "structure": "One F lies between the sites, with 2 Ga at 2.06 to 2.43 Å, 4 Zn at 2.13 to 2.39 Å and 6 O at 2.29 to 2.45 Å."}}], "search": {"charges_tried": [-3, -2, -1, 0, 1, 2], "r2SCAN_relaxations_in_the_small_cell": 371, "r2SCAN_relaxations_in_the_main_cell": 33, "HSE06_relaxations": 27}, "host_crystal": {"lattice": "relaxed in r²SCAN", "primitive_cell_Å": ["6.6339 0.0247 0.0277", "-1.6478 2.8541 0.0000", "1.6985 0.9806 8.6079"], "atoms_Å": ["Ga 1.6543 2.8578 0.0470", "In 1.6927 2.8800 5.5759", "Ga 0.0327 1.9216 2.4968", "O 1.6350 2.8467 2.2002", "O 0.0520 1.9327 0.3436", "O 6.6606 1.9428 4.4664", "O 5.0066 0.9878 6.7130", "Zn 1.6929 0.9774 8.5639", "In 5.0097 2.8923 5.5897", "Zn 3.3403 1.9285 2.5878", "O 5.0529 2.9173 2.3209", "O 3.2680 1.8868 0.2505", "O 3.3670 1.9440 4.5695", "O 1.6662 0.9620 6.5822"], "static_permittivity_in_r2SCAN_xx_yy_zz": [9.2, 9.1, 17.2], "supercells": {"small": {"atoms": 84, "nearest_image_Å": 9.9}, "main": {"atoms": 168, "nearest_image_Å": 13.2, "matrix": [[-2, -3, 1], [0, 3, -1], [-1, -3, -1]], "k_point": [0.147, 0.187, -0.292]}, "large": {"atoms": 336, "nearest_image_Å": 17.3}}}, "notes_on_the_results": {"notes_with_values_in_HSE06_unless_they_name_another_method": ["F_i(+1) is metastable: in r²SCAN the same atoms are 1.12 eV lower as another defect, which isn't counted and wasn't itself searched. There: One F lies 0.48 Å from a 4-fold site of O, with 1 Ga at 1.89 Å, 2 Zn at 2.05 to 2.41 Å and 1 O at 2.33 Å. One O lies 0.90 Å from a 4-fold site of O, with 1 O at 1.45 Å, 1 Ga at 1.86 Å and 1 Zn at 1.99 Å. Those two atoms are 2.33 Å apart. Of the host's other atoms, these have drawn apart: Ga–O from 1.89 to 2.67 Å.", "In r²SCAN, at some Fermi levels, the atoms of F_i are lower as another defect of charge +1, which isn't counted. There: One F lies 0.48 Å from a 4-fold site of O, with 1 Ga at 1.89 Å, 2 Zn at 2.05 to 2.41 Å and 1 O at 2.33 Å. One O lies 0.90 Å from a 4-fold site of O, with 1 O at 1.45 Å, 1 Ga at 1.86 Å and 1 Zn at 1.99 Å. Those two atoms are 2.33 Å apart. Of the host's other atoms, these have drawn apart: Ga–O from 1.89 to 2.67 Å."]}, "run_times": ["search of many r²SCAN relaxations, four at a time, in the small cell, 6 runs (85 atoms): 700 to 2,932 s each on 16 vCPUs (AMD EPYC).", "r²SCAN relaxation, in the main cell, 34 runs: 75 to 351 s each on 8 vCPUs (AMD EPYC).", "HSE06 band edges, in the primitive cell (14 atoms): 20 s on 32 vCPUs (AMD EPYC).", "r²SCAN band edges, in the primitive cell, 2 runs (14 atoms): 8 to 75 s each on 32 vCPUs (AMD EPYC).", "HSE06 relaxation, in the main cell, 28 runs: 7 to 37 s each on one H100.", "r²SCAN relaxation, in the large cell: 64 s on 32 vCPUs (AMD EPYC).", "r²SCAN relaxation, in the large cell, 4 runs: 8 to 14 s each on one H100.", "PBE0 relaxation, in the main cell, 5 runs: 6 to 11 s each on one H100.", "PBE0 band edges, in the primitive cell (14 atoms): 19 s on 32 vCPUs (AMD EPYC)."]}